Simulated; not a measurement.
{"formula": "YCr4C4", "space_group": "I4/m", "property": "surface energy and work function", "of": {"face": "(1 3 0)", "termination": "Cr, with CrC at 0.27 Å beneath it as cut"}, "method": {"name": "r²SCAN on a slab", "program": "dft", "known_error": "In our r²SCAN tests on four faces of Fe and Ni, work functions were 0.25 to 1.0 eV too low, and Fe's mean surface energy matched measurement; other magnets' are untested."}, "notes": ["The slab was started in the crystal's magnetic order, and no other was tried at the face.", "The surface stress is rough: in our test on one face of a metal, it went from 0.8 to 1.9 N/m with the mesh and the thickness.", "The moments are sizes, for each element's outermost atoms, however deep those lie. Each is within a sphere whose radius is about 0.4 of its atom's shortest bond, so a change in that bond at the face changes the value by that alone.", "The slab is bare and stoichiometric. A learned potential (PET-OMat) chose its cut and starting positions, from which r²SCAN relaxed it. A reconstruction may have been missed, and no other thickness was tried.", "The remaining notes are on the crystal's structure and ground state.", "r²SCAN can give a metal moments that are too large, or that the real one lacks, and can choose the wrong order."], "caution": "The crystal's structure or ground state is in some doubt; see the notes after the results.", "structure": {"cell": {"a": 7.743, "c": 3.243}, "sites": [["Y", "2a", 0, 0, 0], ["Cr", "8h", 0.178, 0.3654, 0], ["C", "8h", 0.2534, 0.5991, 0]], "relaxed_in": "r²SCAN", "starting_structure": "a guess, made by putting other elements into another crystal's structure, and relaxing or resizing it with learned potentials", "slab": {"atoms": 45, "thickness_A": 12.2, "surface_cell": {"a": 3.24, "b": 12.35, "gamma": 82.5}}}, "values": {"surface_energy_J_per_m2": 1.85, "work_function_eV": 3.69, "tensile_surface_stress_averaged_over_directions_N_per_m": 0.3, "outer_atoms_move_out_from_slab_middle_A": {"Cr": -0.04}, "moment_within_spheres_of_topmost_atoms_μB": {"Cr": 2.02}, "their_moment_within_spheres_in_the_crystal_μB": {"Cr": 0.86}}, "ground_state": {"method": "r²SCAN", "program": "dft", "energy_above_hull_meV_per_atom": 0, "magnetic_order": "ferromagnetic", "kind_of_order_is_decided_in_this_method": false}, "notes_on_the_results": {"notes": ["The cut breaks 25.2 Y–Cr (3.15 Å), 15.1 Cr–Cr (2.66 to 2.93 Å), 10.1 Cr–C (1.90 to 1.93 Å) and 10.1 Y–C (2.62 Å) bonds per nm², for the two new faces together.", "The remaining notes are on the crystal's structure and ground state.", "The magnetic order is undecided, since the lowest states are too close to rank with confidence."]}, "run_times": {"this_property": ["The learned potential PET-OMat, first guess at the structure, which DFT may not use (9 atoms): 9 s on 4 vCPUs (Intel Xeon).", "The learned potential PET-OMat, screening and relaxations of candidate slabs, 3 runs (at most 96 atoms): from 36 s (1 face) to 4.0 min (13 faces) on 16 vCPUs (AMD EPYC), summing to 5.8 min.", "r²SCAN relaxation in a fixed cell, 4 runs (spin-polarised, cell with vacuum): from 2.3 min (18 atoms, 84 k-points, 5 steps) to 4.5 min (45 atoms, 36 k-points, 6 steps) on 16 vCPUs (Intel Xeon), summing to 13 min.", "r²SCAN single point, 8 runs (spin-polarised): from 71 s (9 atoms, 1,960 k-points) to 4.0 min (18 atoms, 170 k-points, cell with vacuum) on 16 vCPUs, summing to 16 min.", "Together these used 9.4 vCPU-hours.", "These runs were for 4 cuts of its faces together."]}}